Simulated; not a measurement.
{"film": "amorphous In–Ga oxide (In:Ga = 3:1)", "defect": "an oxygen vacancy", "method": "Plane-wave PAW DFT in VASP 6.6.1, with the potentials In_d, Ga_d_GW, Zn, O and H, at 450 eV, in a periodic amorphous cell of about 72 metal atoms, made self-consistent at the one k-point (¼, ¼, ¼). Each run begins with a rough one in PBEsol, which in a charged cell gives a BRMIX warning, as it starts from neutral atoms. Every run is a single point at a structure that r²SCAN relaxed in our DFT code, in a cell that a learned potential had quenched. A defect's structure is a minimum from a search about one site. It needn't be the lowest there, nor its charge the stable one. The cell has one defect for about 100 O, and a uniform background cancels any charge. Its O are matched to the perfect film's by the least movement, which also names any vacant site, and a distance from the defect is from the nearest of that site and its H. The O K edge is the absorption of X-rays by one O's 1s electron, in the dipole approximation, as the mean of three polarisations. The cell is made self-consistent, without spin, with a whole 1s electron or half of one taken from that O and from the cell, in the meta-GGA r²SCAN or LAK. With that density held, the empty levels are found at four special k-points. A line's energy is its level, plus the cost in total energy of the whole hole in the same functional, plus one constant for each method, which puts crystalline ZnO's highest peak at 537.6 eV, the median of seven published spectra, which span 1.1 eV. Lines are Gaussians, 1 eV wide at half height, and there are no vibrations or excitations of a second electron. Everything is for 528 to 548 eV. The edge is where the cross-section first reaches 0.25 Mb, the mean energy is weighted by it, and a peak is a maximum that stands out by 3% of the highest. An initial-state shift is the depth of r²SCAN's 1s level with no hole, less the mean in the perfect cell. For that, the levels of the half of the atoms that lie furthest from the defect are aligned with the perfect cell's. The O is the hydroxyl's, or at a vacancy the one within 4 Å whose level the vacancy changes most, up or down. It's compared with the O at the same site of the perfect film. A film's spectrum would be the mean over all its O. In, Ga and Zn count as bonded to O within 2.65, 2.35 and 2.5 Å, and to H within 2.45, 2.2 and 2.25, and H to O within 1.3.", "film's_making": "The film is modelled by 8 cubic, periodic and stoichiometric cells of 180 atoms, with no surface and no hydrogen of their own. A learned potential cooled each from a melt, at 10 K/ps from 1,900 to 700 K, at no pressure. r²SCAN relaxed the cells to zero pressure, though a cube keeps a shear stress of about 1 GPa, and aged them: it put a vacancy (neutral, and +2) or a proton at each O, or a hydride beside each metal atom, relaxed, undid that and relaxed again, and kept any form that was over 0.04 eV lower with no O–O or metal–metal bond. A wider search can still find lower ones. A sputtered or ALD film isn't made so, and its structure may differ.", "known_errors": "At three sites in r²SCAN with a whole hole, a 3×3×3 mesh in place of the four k-points changed the cross-section by 1% on average, and moved the edge and peaks by at most 0.1 eV, though a faint peak can come or go. No larger cell was tried, and no second code has repeated a spectrum.", "lab_check": "Six measured peaks of crystalline β-Ga₂O₃, In₂O₃ and Mg(OH)₂ were compared with our nearest ones. On the scale that we had fixed beforehand, from the highest peaks of ZnO and MgO, r²SCAN's with a whole hole were 1.0 eV off on average, or 30% of the peaks' spacing, which misses our bar of 15%. That matched different peaks of MgO, so after seeing the spectra we set the scale here on ZnO alone. On it the miss is 0.5 eV (15%) with a whole hole in either functional, which is no fresh test. Half a hole does as well on the oxides, but gives no separate first peak in the hydroxide. The heights weren't checked, and we found no measured spectrum of a film like these or of a defect.", "series": "O K edges: oxygen vacancies in amorphous In–Ga oxide (In:Ga = 3:1)", "cell": {"name": "cell 8, site 134", "atoms_with_no_defect": "In54 Ga18 O108", "side_Å": 13.25, "film's_density_g/cm³": 6.51}, "charge": "0", "metals_about_the_vacant_site_in_the_perfect_film": "In2Ga", "atoms_within_4_Å_of_the_defect_or_described_below,_by_their_numbers_in_this_cell,_xyz_in_Å": "the vacant site: 0.00 0.00 0.00; In 3: -0.62 -1.46 0.21; Ga 69: 0.56 0.20 -1.53; In 13: -1.62 1.58 0.36; O 102: -0.71 0.99 2.09; O 81: 0.13 -1.78 2.18; O 152: 2.26 -0.48 -1.82; O 111: -2.42 1.01 -1.43; O 72: 0.27 1.79 -2.39; O 143: 0.79 -2.89 -0.75; O 92: -1.67 -2.12 -1.55; O 151: -2.51 -1.25 1.37; In 52: 1.77 -0.54 2.62; O 123: -0.02 -0.84 -3.15; O 119: 0.90 3.14 0.94; O 148: 3.13 -0.79 1.12; Ga 58: 0.42 2.40 2.56; In 38: 2.98 -2.11 -0.45; Ga 70: -0.02 -2.71 -2.50; In 51: -1.59 -0.85 3.29; O 154: 1.88 1.41 3.13", "O": "atom 102", "is": "the most changed O within 4 Å", "neighbours_(and_how_many_O_each_metal_has)": "Ga at 1.86 Å (4 O), In at 2.05 Å (4 O), In at 2.37 Å (6 O)", "from_the_defect_Å": 2.42, "in_the_perfect_film": "Ga at 1.84 Å (4 O), In at 2.09 Å (5 O), In at 2.30 Å (6 O)", "moved_from_there_Å": 0.4, "initial-state_shift_in_r²SCAN_eV": 0.33, "of_which_the_change_from_the_perfect_film_eV": 0.37, "absorption_in_the_perfect_film": {"cross-section_in_Mb_at_every_0.5_eV_from_528_eV": {"r²SCAN, whole hole": "0.00 0.00 0.00 0.00 0.01 0.05 0.12 0.25 0.45 0.67 0.82 0.85 0.81 0.77 0.68 0.54 0.58 0.77 0.91 0.81 0.66 0.61 0.59 0.61 0.62 0.58 0.51 0.48 0.50 0.45 0.41 0.39 0.35 0.32 0.33 0.33 0.31 0.33 0.36 0.39 0.37", "r²SCAN, half a hole": "0.00 0.00 0.00 0.01 0.03 0.08 0.16 0.28 0.44 0.69 0.89 0.83 0.72 0.76 0.71 0.59 0.67 0.90 1.05 0.97 0.84 0.76 0.78 0.82 0.79 0.70 0.64 0.64 0.60 0.55 0.52 0.47 0.40 0.39 0.40 0.38 0.38 0.41 0.44 0.42 0.39", "LAK, whole hole": "0.00 0.00 0.00 0.00 0.02 0.05 0.12 0.26 0.45 0.65 0.79 0.83 0.81 0.76 0.66 0.53 0.57 0.74 0.86 0.77 0.64 0.58 0.56 0.58 0.61 0.57 0.50 0.48 0.49 0.44 0.40 0.38 0.34 0.32 0.32 0.32 0.31 0.33 0.36 0.38 0.36"}, "peaks_in_eV_(and_Mb)": {"r²SCAN, whole hole": "533.4 (0.85), 537.0 (0.91), 539.8 (0.63)", "r²SCAN, half a hole": "533.1 (0.89), 534.6 (0.77), 537.0 (1.05), 539.6 (0.82), 547.1 (0.44)", "LAK, whole hole": "533.5 (0.83), 537.0 (0.86), 539.9 (0.61)"}, "edge_eV": {"r²SCAN, whole hole": 531.51, "r²SCAN, half a hole": 531.4, "LAK, whole hole": 531.48}, "mean_energy_eV": {"r²SCAN, whole hole": 538.49, "r²SCAN, half a hole": 538.72, "LAK, whole hole": 538.48}}, "absorption_with_the_defect": {"cross-section_in_Mb_at_every_0.5_eV_from_528_eV": {"r²SCAN, whole hole": "0.00 0.00 0.00 0.00 0.01 0.09 0.31 0.52 0.54 0.50 0.56 0.74 0.89 0.81 0.61 0.51 0.56 0.69 0.78 0.78 0.67 0.59 0.55 0.57 0.61 0.63 0.57 0.52 0.51 0.50 0.44 0.40 0.36 0.35 0.34 0.31 0.31 0.32 0.34 0.36 0.35", "r²SCAN, half a hole": "0.00 0.00 0.00 0.01 0.04 0.14 0.37 0.60 0.65 0.61 0.63 0.72 0.85 0.85 0.69 0.57 0.63 0.77 0.89 0.90 0.83 0.74 0.70 0.73 0.79 0.75 0.70 0.67 0.64 0.59 0.53 0.48 0.45 0.43 0.39 0.37 0.37 0.39 0.42 0.40 0.35", "LAK, whole hole": "0.00 0.00 0.00 0.00 0.02 0.11 0.33 0.50 0.50 0.48 0.57 0.75 0.88 0.78 0.58 0.50 0.57 0.68 0.74 0.74 0.65 0.56 0.51 0.53 0.58 0.61 0.56 0.52 0.52 0.49 0.43 0.39 0.35 0.34 0.33 0.31 0.30 0.31 0.33 0.35 0.34"}, "peaks_in_eV_(and_Mb)": {"r²SCAN, whole hole": "531.8 (0.55), 534.1 (0.90), 537.3 (0.80), 540.4 (0.63)", "r²SCAN, half a hole": "531.8 (0.66), 534.2 (0.87), 537.3 (0.91), 540.1 (0.79), 547.1 (0.42)", "LAK, whole hole": "531.7 (0.52), 534.0 (0.88), 537.3 (0.75), 540.4 (0.61)"}, "edge_eV": {"r²SCAN, whole hole": 530.89, "r²SCAN, half a hole": 530.78, "LAK, whole hole": 530.84}, "mean_energy_eV": {"r²SCAN, whole hole": 538.45, "r²SCAN, half a hole": 538.57, "LAK, whole hole": 538.43}}, "change_from_the_perfect_film_eV": {"edge": {"r²SCAN, whole hole": -0.62, "r²SCAN, half a hole": -0.62, "LAK, whole hole": -0.64}, "mean energy": {"r²SCAN, whole hole": -0.04, "r²SCAN, half a hole": -0.15, "LAK, whole hole": -0.05}}, "run_times": ["r²SCAN ground state, with core levels and field gradients, in VASP, 2 runs (179 to 180 atoms): 496 to 665 s each on 16 vCPUs (AMD EPYC).", "r²SCAN single point with a core hole, and its absorption at that density, in VASP, 2 runs (179 to 180 atoms): 1,831 to 3,077 s each on 16 vCPUs (AMD EPYC, Intel Xeon).", "r²SCAN single point with half a core hole, and its absorption at that density, in VASP, 2 runs (179 to 180 atoms): 1,708 to 3,083 s each on 16 vCPUs (AMD EPYC).", "LAK single point with a core hole, and its absorption at that density, in VASP, 2 runs (179 to 180 atoms): 2,207 to 3,547 s each on 16 vCPUs (AMD EPYC).", "LAK ground state, with core levels and field gradients, in VASP, 2 runs (179 to 180 atoms): 799 to 901 s each on 16 vCPUs (AMD EPYC, Intel Xeon)."]}